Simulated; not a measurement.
{"formula": "Co3Al3Si", "space_group": "R-3m", "property": "optical response and colour of a metal", "method": {"name": "r²SCAN", "program": "dft", "known_error": "In our tests on 21 metals, its reflectance near 633 nm missed the measured one by 4 percentage points in the median, but by 19 to 28 in copper, TiN and AuAl₂, and in an earlier test by 38 in VN."}, "notes": ["The spectrum is that of independent particles, without local fields or spin–orbit coupling. The free electrons' damping isn't calculated, but taken as 0.1 eV. The transitions between bands are smeared by 0.1 eV, and their lifetimes, which would smooth peaks and dips, are left out.", "A reflectance is a flat surface's at normal incidence, and the colour is that of its mirror reflection in daylight. They and ε are means over polarisations. The film is free-standing and has that mean ε, and the sunlight is AM1.5G. The sphere is far smaller than the wavelength, and a value for a range is a mean over photon energy.", "These are the figures of the magnetic order that is given, and can change much with that order. The plasma energy and colour can be far off if the moments are false.", "The lowest plasmon is taken as the first energy at which ε₁ rises through zero with an ε₂ under 2, or under 5 if that zero is sharp. The strongest peak of energy loss can lie far higher. Over 8 eV ε₁ often grazes zero, so the plasmon can be many eV wide, and another zero could have counted. Its energy hasn't been tested against measurement.", "The remaining notes are on the crystal's structure and ground state.", "r²SCAN puts the magnetic metals Cr, Fe and Co too low in energy beside many of their compounds, so one that has been made can seem unstable, most of all where that element is among its competing phases.", "r²SCAN can give a metal moments that are too large, or that the real one lacks, and can choose the wrong order."], "values": {"unscreened_plasma_energy_of_free_electrons_eV": 5.52, "least_unscreened_plasma_energy_over_polarisations_eV": 5.46, "polarisation_of_plasmon_and_onset": "none, as they are those of the mean ε", "lowest_plasmon_eV": 18.77, "interband_onset_eV": null, "reflectance_percent": {"450 nm": 35, "550 nm": 45, "633 nm": 52, "650 nm": 53}, "permittivity_at_633_nm": {"ε1": -3.4, "ε2": 13}, "interband_ε2": {"0.5 eV": 31, "0.75 eV": 21, "1 eV": 14, "1.25 eV": 15, "1.5 eV": 14, "2 eV": 12, "3 eV": 7.5, "5 eV": 14}, "plasmonic_quality_−ε1/ε2_at_633_nm": 0.28, "colour_CIELAB": {"L*": 73, "a*": 2, "b*": 12, "C*": 12}, "sunlight_absorbed_by_an_opaque_piece_percent": 44, "daylight_through_a_10_nm_film_percent": 40, "width_of_hyperbolic_range_eV": 0.0, "absorption_of_a_small_sphere_in_water_um2_per_um3": {"400 to 700 nm": 24, "700 to 1350 nm": 8.2}, "mean_interband_ε2_from_800_to_2500_nm": 18}, "structure": {"cell": {"a": 7.826, "c": 4.91}, "sites": [["Co", "9d", 0.5, 0, 0.5], ["Al", "9e", 0.5, 0, 0], ["Si", "3a", 0, 0, 0]], "relaxed_in": "r²SCAN", "starting_structure": "a calculated one from the Alexandria database"}, "ground_state": {"method": "r²SCAN", "program": "dft", "energy_above_hull_meV_per_atom": 93, "magnetic_order": "ferromagnetic"}, "notes_on_the_results": {"notes": ["The DFT code found the electrons' ground state again for the spectrum, with its own PAW datasets, at the structure that an earlier build had relaxed. The spectrum's ε₁ includes, at each photon energy, the part from the empty bands above those that are summed, and from the atoms' cores where their datasets allow that.", "The free electrons' plasma energy is 5.52 eV (5.6 across c and 5.5 along c). The mean ε₁ first rises through zero at 2.52 eV, but with an ε₂ of 8.4 that is too damped to count as a plasmon. The lowest zero that is sharp, or has little loss, is the plasmon at 18.77 eV.", "Up to 8 eV, the mean ε₂ of the transitions between bands has a local peak of 14 at 5.0 eV. It is already over 1 at 0.3 eV, the lowest energy that is looked at, so no onset is given. A clear window, in which it stays under 1 just above the plasmon, is looked for only where the plasmon lies under 5 eV.", "Between 0.5 and 5 eV, a small sphere of it in water absorbs with its most prominent peak at 2.56 eV, where its cross-section for each volume is 28 μm² per μm³ and ε is −0.20 + 7.6i for the polarisation that absorbs most. The sphere's plasmon needs ε₁ near −3.5 and a small ε₂.", "From 6.23 eV to 6.70 eV, ε₁ is negative for one polarisation and positive for another, and that is the widest of several such stretches. But to count as hyperbolic it has to be larger in size than ε₂ in both, and no such range is 0.05 eV wide. Within that stretch it comes nearest at 6.56 eV, where ε is −1.7 + 10i across c and 0.58 + 8.5i along c."]}, "run_times": {"this_property": ["r²SCAN single point with independent-particle optics (7 atoms, 12×12×12 k-mesh, 46 empty bands, k·p interpolation between the k-points, spin-polarised): 36 s on 16 vCPUs (Intel Xeon)."]}}